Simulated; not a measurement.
{"formula": "ZnInAlF6", "space_group": "Imma", "property": "effective masses", "method": {"name": "r²SCAN without spin–orbit coupling or phonons, as the bare bands' conductivity masses, averaged over each edge's carriers at 300 K", "program": "The DFT code and BoltzTraP2 26.3.1", "known_error": "We have no test on bands as narrow as its holes', whose masses depend strongly on the functional, and whose real carriers often hop as small polarons, while in our tests the electrons' masses of 12 semiconductors were 8% off HSE06's."}, "notes": ["A carrier's mass is the harmonic mean over directions.", "The distance to the next band is the least at one k-point, among the states within 0.1 eV of the edge.", "Spin–orbit coupling on its heavy atoms can change the masses markedly.", "Coordinates of k are in the reciprocal axes of the conventional cell.", "The remaining notes are on the crystal's structure and ground state.", "The gap of a halide in r²SCAN is typically 25 to 35% too narrow, by our tests."], "structure": {"cell": {"a": 7.051, "b": 7.157, "c": 10.034}, "sites": [["Zn", "4a", 0, 0, 0], ["In", "4e", 0, 0.25, 0.6594], ["Al", "4c", 0.25, 0.25, 0.25], ["F", "4e", 0, 0.25, 0.2958], ["F", "4e", 0, 0.25, 0.9063], ["F", "16j", 0.2085, 0.0708, 0.1286]], "relaxed_in": "r²SCAN", "starting_structure": "a calculated one from the Alexandria database"}, "values": {"electron_mass_mₑ": 1.5, "electron_masses_by_direction_mₑ": {"along a": 0.95, "along b": 1.8, "along c": 2.6}, "electron_density_of_states_mass_mₑ": 2.4, "effective_density_of_conduction_states_at_300_K_per_cm3": 9.4e+19, "conduction_bottom_at": "near k = (0.25, 0, 1)", "distance_to_the_next_conduction_band_eV": 0.67, "hole_mass_mₑ": 8.7, "hole_masses_by_direction_mₑ": {"along a": 4.3, "along b": 17, "along c": 19}, "hole_density_of_states_mass_mₑ": 12, "effective_density_of_valence_states_at_300_K_per_cm3": 1.1e+21, "valence_top_at": "near k = (0, 0.67, 0)", "distance_to_the_next_valence_band_eV": 0.15}, "ground_state": {"method": "r²SCAN", "program": "dft", "energy_above_hull_meV_per_atom": 15, "magnetic_order": "none"}, "run_times": {"this_property": ["r²SCAN single point with band energies, 2 runs (18 atoms, 48 k-points): 11 s (bands at 2 k-points) and 17 s (bands at 38 k-points) on 4 vCPUs (AMD EPYC).", "r²SCAN single point with band energies, 4 runs (18 atoms, 48 k-points): from 22 s (bands at 259 k-points) to 27 s (bands at 320 k-points) on 16 vCPUs (AMD EPYC), summing to 95 s.", "BoltzTraP2, band interpolation and Boltzmann transport (18 atoms, 4 bands, 503 irreducible k-points): 4 s on 4 vCPUs (AMD EPYC).", "Together these used 27 vCPU-minutes."]}}